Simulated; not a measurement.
{"formula": "LiPdO2", "space_group": "P-1", "property": "refractive index and optical absorption", "method": {"name": "r²SCAN by independent particles, moved to HSE06's gap, without excitons, local fields, phonons or spin–orbit coupling", "program": "dft", "known_error": "In our tests on 54 crystals with direct gaps over 1.2 eV, it missed the refractive index measured below the gap by 3% on average, while Abbe numbers were about a quarter too high, and absorption near the edge was often only half the measured."}, "notes": ["The onsets share the error of HSE06's gap. We have no test on such crystals, and in our tests on nine compounds of Pd, Pt or Ir without moments, none an oxide, fluoride or chloride, HSE06 missed the measured gap by 0.3 eV on average, either way.", "Coordinates of k are in the reciprocal axes of the conventional cell."], "caution": "Some of these results are doubtful; see the notes after them.", "structure": {"cell": {"a": 3.138, "b": 5.022, "c": 5.532, "alpha": 78.33, "beta": 77.57, "gamma": 90.32}, "sites": [["Li", "2i", 0.1893, 0.4874, 0.2096], ["Pd", "1a", 0, 0, 0], ["Pd", "1f", 0.5, 0, 0.5], ["O", "2i", 0.0494, 0.8201, 0.3544], ["O", "2i", 0.2994, 0.7155, 0.8213]], "relaxed_in": "r²SCAN", "starting_structure": "a calculated one from the Alexandria database"}, "values": {"refractive_index_at_long_wavelengths": 2.8, "electronic_permittivity": 7.83, "refractive_index_at_589_nm": 3.17, "refractive_index_at_589_nm_by_polarisation": {"at 8° from b": 2.63, "at 23° from a": 2.83, "at 11° from c": 3.91}, "birefringence_at_long_wavelengths": 0.616, "birefringence_at_589_nm": 1.274, "abbe_number": null, "onset_of_direct_absorption_at_1_per_μm_eV": 1.66, "onset_above_band_gap_eV": 0.35, "onset_of_direct_absorption_at_10_per_μm_eV": 1.73, "direct_absorption_at_589_nm_per_μm": 9.7, "efficiency_of_an_ideal_solar_cell_0.5_μm_thick_by_direct_absorption_percent": 21.7}, "ground_state": {"method": "r²SCAN", "program": "dft", "energy_above_hull_meV_per_atom": 94, "magnetic_order": "none"}, "notes_on_the_results": {"notes": ["Every transition is moved up by 1.10 eV, which makes the least direct gap 1.66 eV, as in HSE06. The band gap in HSE06 is 1.31 eV, and without phonons nothing is absorbed between the two.", "The transition across r²SCAN's least direct gap, at the zone-boundary point k = (0.5, 0, 0), is weak: its Kane energy 2|p|²/m is 0.02 eV, as a mean over polarisations. The first transition at that point whose mean Kane energy is 1 eV or more lies 3.05 eV higher. But absorption is strong just above that gap, so the transition across the least direct gap doesn't describe the edge.", "Some polarisation reaches 1 per μm at 1.66 eV, and at 1.75 eV all of them do, a spread of 0.09 eV. The first polarisation lies at 51° from c and the last at 27° from b, 82° apart.", "Up to 9 eV, the mean ε₂, smoothed by 0.1 eV, has peaks of 3.1 at 1.8 eV, 10 at 2.9 eV, 7.7 at 5.9 eV and 3.8 at 7.8 eV.", "Light of 589 nm lies above the direct gap, so the index there is the real part of a complex one, which we haven't tested and which can change fast with the wavelength. The mean index rises by 0.5954 from 656 to 486 nm, for an Abbe number of 3.6, which doesn't count, since the crystal absorbs at or near those wavelengths.", "Sunlight (AM1.5G) offers 35.7 mA/cm² above the band gap of 1.31 eV, of which a film 500 nm thick on a mirror, with no reflection at its front, absorbs 23.6 by direct transitions. With only the radiative loss of a perfect absorber with that gap, a film's efficiency would be 21.7%. With so indirect a gap a real film also absorbs with a phonon's help, as silicon does, and could be far more efficient. That is as uncertain as the absorption near the edge.", "The shift exceeds the gap that it corrects, so the strength of the absorption near the edge is uncertain.", "The remaining notes are on the crystal's structure and ground state.", "In r²SCAN, a gap as narrow as this crystal's is often half the real one, or less."]}, "run_times": {"this_property": ["HSE06 single point with band energies (8 atoms, 216 k-points, bands at 8 k-points): 12 s on 16 vCPUs (AMD EPYC).", "r²SCAN single point with independent-particle optics (8 atoms, 396 k-points, 64 bands, k·p interpolation between the k-points): 79 s on 4 vCPUs (Intel Xeon).", "r²SCAN single point with independent-particle optics (8 atoms, 396 k-points, 1 k-point for the optics, 21 empty bands): 42 s on 4 vCPUs (Intel Xeon).", "Together these used 11 vCPU-minutes."]}}